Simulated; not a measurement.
{"step": "CH3F* → CH3* + F*", "face": "Mo(321)", "about": "Part of a network of reactions for the thermal atomic layer deposition of Mo on itself. The slab was cut from the crystal at rev-vdW-DF2's lattice (a = 3.149 Å), and is 8.2 Å thick, with its lowest 45% of atoms held. It has narrow (110) terraces, between close-packed steps. In rev-vdW-DF2's tests of this slab with Cl, CO and an adatom, a finer k-mesh than the energies' moved an energy of adsorption by up to 0.02 eV (0.9%), a wider cell (where the site was the same) by 0.010 eV (0.5%), and more held layers by 0.007 eV (0.4%), where the percentages are of those energies' mean size.", "method": "Plane-wave PAW DFT in our DFT code. rev-vdW-DF2 made the structures and vibrations, from starts that learned potentials proposed, and r²SCAN+rVV10, optB88-vdW and RPBE are single points on those structures. optB88-vdW is close kin to rev-vdW-DF2, so their agreement shows little, and RPBE has no dispersion, so it binds large fragments too weakly. A star marks what is adsorbed. Each fragment is alone in its cell on a clean face, where a film that grows is crowded and rough. Energies are electronic, with no zero-point energy unless they say so. The slab is Mo66, with its lowest 30 atoms held, in a cell of 1.11 nm² by 25 Å, with a dipole correction. Its k-mesh is 2×2 shifted for structures and 3×3 for energies, which are extrapolated from a Gaussian smearing of 0.2 eV. Each energy had a search for lower electronic states. rev-vdW-DF2's also tested for a magnet, and the other methods have spin only where it found one. Wavenumbers are with the slab held still, so by the reduced mass the stretch of a bond to one of its atoms is too low, by up to about half where that atom is much the lighter. Reactants and products are each at their lowest found, and apart, from runs that aren't among those timed here. Free molecules and solids were relaxed in rev-vdW-DF2 too, in cells and meshes of their own, and each method has one cutoff for them and the slab. Atoms count as bonded within 1.22 times the sum of their covalent radii plus 0.1 Å, and hollows of different stacking aren't told apart.", "search": "The learned potential PET-MAD began 18 scans and 40 guesses with the bonds half made, and refined the lowest, which it also tried at 24 other places. Another learned potential climbed from 32 copies of the lowest tops. DFT tried 4 of the lowest paths, and a lower one may exist. Moves between sites and conformers are taken to be faster than the step. One calculator jumped between all these structures, which is the likely cause of any warning on its trajectory's energy.", "known_errors": ["Against 15 barriers of small molecules on Ru, Rh, Ir and NiAl, derived from measurements (three are those of functionals that match molecular beams, one of them RPBE), the mean absolute error was 0.41 eV (46% of the mean size) in rev-vdW-DF2, 0.50 (55%) in r²SCAN+rVV10, 0.35 (39%) in optB88-vdW and 0.16 (18%) in RPBE. On average rev-vdW-DF2 put the 7 from the gas 0.56 eV (77%) too low, the 5 splittings on the surface 0.29 eV (31%) too low and the 3 recombinations 0.28 eV (22%) too high. In rev-vdW-DF2, 29 differences between them of over 0.2 eV (0.87 on average) were 58% off, and 86% had the right sign. So rev-vdW-DF2 missed our pass mark (0.2 eV and 25%, with differences under 50% off and 85% right in sign). RPBE met it. Trends between faces are barely tested. No measured case had a halogen, a precursor or a large ligand, or was on Mo or a silicide.", "A random 162 steps were searched again on PET-MAD alone, about three times as hard and from another seed. In rev-vdW-DF2 its top was over 0.1 eV lower (about 14% of a typical barrier) in 24, and that much higher in 11. Only 10 of the lower ones were converged saddles that lead to the products, and those were at most 0.5 eV lower.", "As a test of the program alone, VASP made r²SCAN+rVV10 single points on the same structures for 1099 steps of smaller fragments without spin. Its barriers differed from our DFT code's by a mean 0.004 eV (0.6% of their mean size), and by at most 0.03."], "outcome": "The top is a saddle that was converged on DFT's forces, with a negative curvature along its mode. DFT relaxations from its two sides gave the structures before and after it. Those could stop at 0.05 eV/Å, so either may be a shelf and no true minimum.", "top_above_the_reactants_eV": {"rev-vdW-DF2": 0.37, "r²SCAN+rVV10": 0.39, "optB88-vdW": 0.41, "RPBE": 0.52, "range": "0.15 eV, 36% of their mean size (0.04 eV without RPBE)"}, "top_above_the_free_molecule_eV": {"rev-vdW-DF2": -0.12, "r²SCAN+rVV10": -0.24, "optB88-vdW": -0.13, "RPBE": 0.45, "range": "0.69 eV, 294% of their mean size (0.12 eV without RPBE)", "signs": "differ, but only by RPBE's"}, "reaction_energy_eV": {"rev-vdW-DF2": -2.9, "r²SCAN+rVV10": -3.19, "optB88-vdW": -2.88, "RPBE": -2.78, "range": "0.41 eV, 14% of their mean size (0.31 eV without RPBE)", "signs": "agree"}, "rates": {"about": "By transition-state theory, at kT/h over the highest in free energy of the top and the two sides, with no tunnelling, diffusion or count of equivalent paths. Where two fragments meet, a constant is per site, and is to be multiplied by both coverages. The adsorbate's atoms vibrate harmonically on a rigid slab, with imaginary modes and those under 50 cm⁻¹ raised to that, which understates the entropy of what is loosely bound.", "°C": [200, 300, 400], "forward": {"rev-vdW-DF2_zero_point_change_to_the_top_eV": -0.1, "rev-vdW-DF2_prefactor_over_the_top_at_300_°C_per_s": "2.5e+11", "log10_rate_constant_per_s": {"rev-vdW-DF2": [8.6, 9.1, 9.4], "r²SCAN+rVV10": [8.3, 8.9, 9.3], "optB88-vdW": [8.1, 8.7, 9.1], "RPBE": [6.9, 7.7, 8.3], "range": [1.7, 1.4, 1.1], "range_without_RPBE": [0.5, 0.4, 0.3]}}, "backward": {"rev-vdW-DF2_zero_point_change_to_the_top_eV": 0.02, "rev-vdW-DF2_prefactor_over_the_top_at_300_°C_per_s": "5.7e+12", "log10_rate_constant_per_s": {"rev-vdW-DF2": [-22.2, -16.1, -11.8], "r²SCAN+rVV10": [-25.5, -18.8, -14.1], "optB88-vdW": [-22.5, -16.3, -12.0], "RPBE": [-22.6, -16.5, -12.1], "range": [3.3, 2.7, 2.3], "range_without_RPBE": [3.3, 2.7, 2.3]}}, "from_the_gas": {"about": "Of an ideal gas that is trapped at every collision, and then either leaves or takes this step, on 15 sites a nm².", "collisions_per_site_and_s_at_10_Pa": [14000.0, 13000.0, 12000.0], "log10_chance_per_collision": {"rev-vdW-DF2": [-1.5, -1.7, -1.8], "r²SCAN+rVV10": [-0.4, -0.7, -0.9], "optB88-vdW": [-1.4, -1.6, -1.7], "RPBE": [-7.6, -6.7, -6.0], "range": [7.2, 6.0, 5.1], "range_without_RPBE": [1.1, 1.0, 0.9]}}}, "in_rev-vdW-DF2": {"apart": {"CH3F*": "F to 1 Mo", "CH3*": "C to 2 Mo", "F*": "F to 2 Mo"}, "along_the_path": {"before": {"eV_against_the_top_on_the_structures_mesh": -0.36, "parting_C1–F5_Å": 1.44, "bonded": "F to 1 Mo"}, "top": {"eV_against_the_top_on_the_structures_mesh": 0.0, "parting_C1–F5_Å": 1.67, "bonded": "C to 1 Mo; H to 1 Mo (×2); F to 1 Mo"}, "after": {"eV_against_the_top_on_the_structures_mesh": -3.2, "parting_C1–F5_Å": 3.0, "bonded": "C to 2 Mo; F to 2 Mo"}}, "at_the_top": {"bonds_to_the_slab_Å": {"C1–Mo(s)": [2.35], "H2–Mo(s)": [2.14], "H4–Mo(s)": [2.12], "F5–Mo(s)": [2.18]}, "own_bonds_Å": {"C1–H2": 1.12, "C1–H3": 1.09, "C1–H4": 1.12, "C1–F5": 1.67}, "bader_charge_e": -0.32, "bader_charges_e": {"C1": 0.06, "H2": 0.07, "H3": 0.11, "H4": 0.05, "F5": -0.6}, "work_function_eV": {"clean": 4.45, "with_it": 4.1}, "d_band_centre_of_the_bonded_atoms_when_clean_eV": -0.15, "largest_move_of_a_slab_atom_Å": 0.13, "wavenumbers_cm-1": "479i 72 134 153 287 323 466 705 719 1084 1423 1457 2694 2834 3083", "structure_Å": "C1 0.00 0.00 2.29; H2 0.36 0.90 1.73; H3 0.07 0.17 3.36; H4 -0.98 -0.48 2.05; F5 1.18 -1.17 2.17; Mo(s) -0.62 0.05 0.02; Mo(s) 1.40 -1.83 0.11"}}, "notes": ["No barrier was sought between the gas and its adsorbed state."], "run_times": ["a search for a fragment's poses with the learned potential PET-MAD (71 atoms): 291 s on 16 vCPUs (Intel Xeon).", "a search for a step's saddles with the learned potential PET-MAD (71 atoms): 1,234 s on 16 vCPUs (AMD EPYC).", "rev-vdW-DF2 search for a saddle and its ends in our DFT code, with the learned potential PET-MAD choosing the steps, 2 runs (71 atoms): 1,259 to 1,501 s each on 16 vCPUs (AMD EPYC).", "rev-vdW-DF2 relaxation of a slab in our DFT code (66 atoms): 29 s on 16 vCPUs (AMD EPYC).", "rev-vdW-DF2 single point on a slab in our DFT code, with a search for lower electronic states, 3 runs (66 to 71 atoms): 16 to 465 s each on 16 vCPUs (AMD EPYC, Intel Xeon).", "r²SCAN+rVV10 single point on a slab in our DFT code, with a search for lower electronic states, 2 runs (66 to 71 atoms): 117 to 576 s each on 16 vCPUs (AMD EPYC, Intel Xeon).", "optB88-vdW single point on a slab in our DFT code, with a search for lower electronic states, 2 runs (66 to 71 atoms): 36 to 52 s each on 16 vCPUs (AMD EPYC).", "RPBE single point on a slab in our DFT code, with a search for lower electronic states, 2 runs (66 to 71 atoms): 34 to 78 s each on 16 vCPUs (AMD EPYC).", "searches for saddles and their ends with a learned potential, and not DFT (71 atoms): 16 s on one shared H100.", "rev-vdW-DF2 force constants of an adsorbate by finite differences in our DFT code (71 atoms): 651 s on 16 vCPUs (Intel Xeon)."]}